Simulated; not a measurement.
{"material": "amorphous Al₅₇Bi₄₃ oxide", "family": "optical oxide films and glasses", "design": {"base": "Al", "second": "Bi", "second_percent": 43, "third": null, "third_percent": 0, "fourth": null, "fourth_percent": 0}, "nominal_atomic_percent": {"Al": 22.8, "Bi": 17.2, "O": 60.0}, "method": "One cell of this glass, which learned potentials quenched from the melt and DFT then relaxed. One cell's values scatter about the glass's. Springs kept the hot anions from pairing. So fast a quench leaves more disorder than a real glass has, and the composition may really crystallise or unmix. VASP then calculated the cells in r²SCAN+rVV10 at one k-point, without spin. A learned potential proposes how the ions follow a strain or a field, and directions in which it slides are pinned. That can leave one cell's modulus a fifth too high. The moduli are Voigt's averages, an upper bound. Neighbours are counted within 1.32 times the cation's usual distance to its three nearest anions, and their means are over the cations. The mean bond length averages each kind of bond's median. The formation energy is from the elements' crystals and molecules, with no correction. The electrons' responses are plain r²SCAN's. The spectrum is of independent electrons on a finer mesh, with the empty bands raised by HSE06's shift. Tauc's line is fitted where α is 30,000 to 200,000 per cm, and no gap is given where it ends well below the cells' lowest transitions. The index is at 633 nm, from ε∞ in a finite field, with that spectrum's dispersion.", "check_against_measurements": {"summary": "Against measurements on dense films and bulk glasses of oxides and oxynitrides, this method's mean error, and its root-mean-square error in a change, were: density 1% low and 5% (45 cases); Young's modulus 18% low and 21% (29 cases); index 1% high and 3% (34 cases); dielectric constant κ 3% low and 37% (76 cases); Tauc gap 13% low and 23% (31 cases, and 1 with no value). Over amorphous materials of all sorts, they were 1% high and 2% for 50 bond lengths, and 1% high and 13% for 53 coordination numbers. No formation energy or thermal conductivity was compared.", "properties": {"density": {"bar": "met", "least_change_taken_as_resolved": "12%"}, "Young's modulus": {"bar": "missed, with an error in a change of 21% (23% among films), against a bar of 11% and 64% for predicting no change", "least_change_taken_as_resolved": "26%"}, "refractive index": {"bar": "missed, with an error in a change of 4.1% among films, against a bar of 3.5% and 19% for predicting no change", "least_change_taken_as_resolved": "7%"}, "dielectric constant κ": {"bar": "missed, with an error in a change of 37% (45% among films), against a bar of 15% and 90% for predicting no change", "least_change_taken_as_resolved": "57%"}, "Tauc gap": {"bar": "missed, with an error in a change of 23%, against a bar of 9% and 39% for predicting no change", "least_change_taken_as_resolved": "26%"}, "mean bond length": {"bar": "missed, with an error in a change of 2.7% among films, against a bar of 2% and 22% for predicting no change", "least_change_taken_as_resolved": "4%"}, "mean coordination number": {"bar": "missed, with an error in a change of 13% (15% among films), against a bar of 10% and 69% for predicting no change", "least_change_taken_as_resolved": "17%"}}}, "atoms_in_the_cell": {"Al": 23, "Bi": 17, "O": 60}, "density_g_per_cm3": 6.163, "youngs_modulus_gpa": 88.296, "mean_coordination": 4.95, "mean_bond_length_angstrom": 2.062, "formation_energy_ev_per_atom": -2.414, "bulk_modulus_gpa": 71.399, "shear_modulus_gpa": 34.12, "hse06_gap_between_levels_at_gamma_ev": 3.884, "failures": ["It gave no response to a field. The electrons didn't reach self-consistency."], "structure_from_the_learned_potential": {"cubic_cell_side_angstrom": 11.204, "positions_angstrom": {"Al": [[10.04, 7.587, 2.174], [1.859, 8.098, 9.131], [8.728, 1.28, 4.208], [8.866, 2.107, 1.314], [0.895, 5.544, 0.568], [1.133, 5.103, 9.08], [5.632, 6.582, 5.856], [9.7, 4.179, 10.332], [6.327, 10.633, 8.127], [11.004, 2.074, 8.351], [8.039, 7.071, 4.082], [6.805, 9.681, 4.048], [9.31, 10.637, 8.414], [8.106, 8.343, 6.746], [0.319, 1.103, 5.039], [0.895, 10.698, 7.413], [6.006, 0.618, 5.267], [6.255, 1.332, 10.988], [1.938, 7.371, 2.994], [0.762, 3.519, 6.178], [7.882, 1.931, 7.182], [2.46, 8.455, 0.515], [6.772, 4.066, 9.206]], "Bi": [[10.935, 9.042, 4.792], [4.132, 3.844, 10.849], [4.98, 7.226, 2.463], [7.449, 5.53, 0.818], [7.439, 9.618, 0.463], [9.122, 5.417, 6.851], [4.35, 2.955, 6.823], [10.452, 4.871, 3.445], [2.398, 3.566, 3.32], [3.654, 11.2, 1.978], [5.248, 7.436, 9.174], [0.953, 2.108, 0.399], [3.618, 9.651, 6.267], [3.368, 0.445, 9.283], [2.389, 6.27, 5.784], [6.693, 3.817, 4.197], [10.945, 10.126, 0.325]], "O": [[0.999, 0.747, 8.69], [7.658, 0.967, 0.739], [10.534, 2.688, 9.95], [10.623, 6.1, 1.494], [1.288, 10.964, 5.675], [4.643, 1.188, 0.513], [6.641, 0.662, 6.91], [9.191, 1.218, 8.148], [10.452, 1.317, 1.23], [0.925, 8.485, 10.599], [1.242, 5.576, 3.623], [6.145, 0.179, 9.665], [8.313, 2.343, 5.557], [0.705, 3.784, 7.995], [5.313, 4.868, 5.627], [6.393, 9.269, 2.405], [3.47, 6.521, 3.779], [10.507, 10.063, 7.323], [6.071, 4.854, 2.273], [3.75, 0.681, 7.176], [9.373, 9.0, 1.303], [5.101, 2.062, 4.947], [8.113, 5.451, 4.877], [8.548, 2.487, 2.979], [7.331, 0.197, 4.141], [11.01, 5.361, 10.256], [6.339, 3.013, 10.536], [11.163, 1.968, 6.546], [6.875, 3.247, 7.7], [3.583, 2.57, 9.291], [9.423, 10.216, 10.092], [1.658, 8.059, 4.827], [2.201, 1.544, 2.232], [4.162, 7.354, 6.487], [10.183, 0.342, 4.272], [6.489, 7.742, 10.908], [9.6, 7.434, 6.798], [2.194, 4.833, 10.464], [6.895, 7.081, 6.996], [0.949, 3.932, 1.527], [0.708, 2.733, 4.313], [8.338, 4.806, 9.438], [2.023, 9.456, 8.01], [2.511, 10.332, 0.461], [2.022, 6.778, 1.216], [0.402, 8.494, 2.616], [3.365, 8.002, 10.17], [5.395, 10.181, 5.016], [6.182, 7.27, 4.285], [10.912, 4.886, 5.73], [9.891, 7.133, 3.953], [8.968, 3.794, 0.7], [8.168, 6.892, 2.292], [4.992, 9.541, 7.969], [8.05, 8.76, 4.959], [3.235, 8.621, 2.224], [2.524, 3.674, 5.802], [5.299, 5.099, 9.457], [1.591, 6.595, 8.275], [7.843, 9.704, 7.871]]}}, "structure_relaxed_by_dft": {"cubic_cell_side_angstrom": 11.141, "positions_angstrom": {"Al": [[9.965, 7.549, 2.162], [1.857, 8.06, 9.09], [8.689, 1.265, 4.173], [8.847, 2.092, 1.288], [0.898, 5.528, 0.56], [1.13, 5.078, 9.016], [5.585, 6.54, 5.8], [9.665, 4.182, 10.279], [6.279, 10.584, 8.071], [10.956, 2.06, 8.327], [7.99, 7.026, 4.051], [6.75, 9.612, 3.999], [9.26, 10.574, 8.398], [8.068, 8.303, 6.717], [0.335, 1.081, 4.991], [0.89, 10.671, 7.387], [5.947, 0.607, 5.206], [6.224, 1.351, 10.94], [1.925, 7.337, 2.995], [0.736, 3.477, 6.131], [7.844, 1.912, 7.134], [2.45, 8.415, 0.519], [6.731, 4.048, 9.15]], "Bi": [[10.834, 8.978, 4.809], [4.116, 3.825, 10.828], [4.951, 7.177, 2.409], [7.394, 5.517, 0.764], [7.406, 9.568, 0.426], [9.05, 5.364, 6.8], [4.32, 2.907, 6.806], [10.375, 4.802, 3.393], [2.42, 3.579, 3.326], [3.654, 11.12, 2.013], [5.228, 7.386, 9.074], [1.008, 2.1, 0.394], [3.557, 9.59, 6.216], [3.407, 0.391, 9.278], [2.353, 6.212, 5.778], [6.616, 3.776, 4.131], [10.907, 10.087, 0.397]], "O": [[0.987, 0.73, 8.702], [7.632, 0.947, 0.728], [10.505, 2.693, 9.92], [10.556, 6.076, 1.464], [1.313, 10.896, 5.644], [4.618, 1.219, 0.531], [6.604, 0.652, 6.84], [9.131, 1.217, 8.137], [10.421, 1.274, 1.204], [0.921, 8.42, 10.555], [1.233, 5.547, 3.61], [6.059, 0.243, 9.583], [8.293, 2.333, 5.521], [0.684, 3.761, 7.941], [5.278, 4.828, 5.579], [6.326, 9.232, 2.351], [3.457, 6.488, 3.766], [10.441, 10.017, 7.275], [5.968, 4.845, 2.231], [3.737, 0.667, 7.125], [9.287, 9.0, 1.37], [5.033, 2.044, 4.88], [8.058, 5.399, 4.815], [8.528, 2.478, 2.95], [7.284, 0.193, 4.093], [10.953, 5.378, 10.177], [6.334, 3.037, 10.522], [11.121, 1.905, 6.524], [6.828, 3.22, 7.653], [3.579, 2.543, 9.253], [9.365, 10.143, 10.073], [1.649, 8.025, 4.822], [2.195, 1.533, 2.275], [4.14, 7.293, 6.493], [10.135, 0.307, 4.233], [6.497, 7.629, 10.839], [9.566, 7.399, 6.746], [2.175, 4.795, 10.408], [6.862, 7.027, 6.941], [0.946, 3.924, 1.53], [0.687, 2.728, 4.293], [8.293, 4.799, 9.383], [2.01, 9.422, 7.977], [2.495, 10.306, 0.448], [2.048, 6.732, 1.219], [0.399, 8.451, 2.586], [3.37, 7.979, 10.117], [5.339, 10.112, 4.958], [6.144, 7.255, 4.247], [10.834, 4.848, 5.686], [9.832, 7.09, 3.93], [8.95, 3.779, 0.699], [8.1, 6.869, 2.266], [4.947, 9.491, 7.945], [8.006, 8.719, 4.934], [3.205, 8.613, 2.226], [2.502, 3.646, 5.774], [5.253, 5.064, 9.386], [1.618, 6.561, 8.21], [7.79, 9.645, 7.856]]}}, "run_times": ["melt and quench on the learned potential PET-MAD-S 1.6, 6 runs (100 atoms): 4,340 to 6,805 s each on 4 vCPUs (AMD EPYC, Intel Xeon).", "r²SCAN+rVV10 relaxation in VASP, 6 runs (100 atoms): 264 to 499 s each on 16 vCPUs (AMD EPYC, Intel Xeon).", "r²SCAN response to a field in VASP, 3 runs (100 atoms): 899 to 1,320 s each on 16 vCPUs (AMD EPYC, Intel Xeon).", "r²SCAN response to a field in VASP (again, by damped steps, as the Born charges had missed their sum rule), 2 runs (100 atoms): 1,389 to 1,968 s each on 16 vCPUs (AMD EPYC, Intel Xeon).", "r²SCAN+rVV10 force constants in VASP (100 atoms): 558 s on 16 vCPUs (AMD EPYC).", "r²SCAN+rVV10 elastic constants in VASP, 6 runs (100 atoms): 569 to 1,208 s each on 16 vCPUs (AMD EPYC, Intel Xeon).", "HSE06 levels in VASP, 4 runs (100 atoms): 149 to 296 s each on 16 vCPUs (AMD EPYC).", "r²SCAN optical spectrum in VASP, 4 runs (100 atoms): 370 to 636 s each on 16 vCPUs (AMD EPYC, Intel Xeon).", "r²SCAN response to a field in VASP (again, by damped steps, as the Born charges had missed their sum rule), with no result: 3,013 s on 16 vCPUs (AMD EPYC).", "r²SCAN response to a field in VASP, with no result: 3,065 s on 16 vCPUs (AMD EPYC)."]}